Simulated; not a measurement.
{"fragment": "cyclo[C(CH(CH2)(CH3))CHCC(CH3)(O)CHCH]", "formula": "C10H12O", "face": "Ru(10-15)", "about": "Part of a network of reactions for the thermal atomic layer deposition of Ru on itself. The slab was cut from the crystal at rev-vdW-DF2's lattice (a = 2.711, c = 4.276 Å), and is 7.2 Å thick, with its lowest 50% of atoms held. It has narrow (0001) terraces, between steps of both close-packed sorts. In rev-vdW-DF2's tests of this slab with Cl, CO and an adatom, a finer k-mesh than the energies' moved an energy of adsorption by up to 0.01 eV (0.6%), a wider cell (where the site was the same) by 0.01 eV (0.6%), and more held layers by 0.13 eV (7.0%), where the percentages are of those energies' mean size.", "method": "Plane-wave PAW DFT. rev-vdW-DF2 made the structures and vibrations, from starts that learned potentials proposed, and r²SCAN+rVV10, optB88-vdW and RPBE are single points on those structures. optB88-vdW is close kin to rev-vdW-DF2, so their agreement shows little, and RPBE has no dispersion, so it binds large fragments too weakly. A star marks what is adsorbed. Each fragment is alone in its cell on a clean face, where a film that grows is crowded and rough. Energies are electronic, with no zero-point energy unless they say so. The slab is Ru100, with its lowest 50 atoms held, in a cell of 1.69 nm² by 25 Å, with a dipole correction. Its k-mesh is 2×2 shifted for structures and 2×2 shifted for energies, which are extrapolated from a Gaussian smearing of 0.2 eV. Each energy had a search for lower electronic states. rev-vdW-DF2's also tested for a magnet, and the other methods have spin only where it found one. Free molecules and solids were relaxed in rev-vdW-DF2 too, in cells and meshes of their own, and each method has one cutoff for them and the slab. Atoms count as bonded within 1.22 times the sum of their covalent radii plus 0.1 Å, and hollows of different stacking aren't told apart. Wavenumbers are with the slab held still, so by the reduced mass the stretch of a bond to one of its atoms is too low, by up to about half where that atom is much the lighter.", "search": "The learned potential PET-MAD relaxed 112 starts, which were made by docking it at random sites. It then tried 96 changes to the lowest. Another learned potential relaxed 144 more starts. DFT relaxed 4 of the proposed structures.", "known_errors": ["Against 9 binding energies of H, O and small molecules on Ru, Rh and Ir, derived from measurements, the mean absolute error was 0.33 eV (29% of the mean size) in rev-vdW-DF2, 0.49 (43%) in r²SCAN+rVV10, 0.33 (29%) in optB88-vdW and 0.29 (25%) in RPBE. In rev-vdW-DF2, all of them were too strong. RPBE's error is mostly that of NH₃ and two alkanes, which it binds too weakly or not at all. In rev-vdW-DF2, 7 differences between them of over 0.2 eV (0.61 on average) were 25% off, and 100% had the right sign. So rev-vdW-DF2 missed our pass mark (0.2 eV and 25%, with differences under 50% off and 85% right in sign). Trends between faces are barely tested. No measured case had a halogen, a precursor or a large ligand, or was on Mo or a compound.", "A random 75 early fragments were searched again, about three times as hard and from another seed. In rev-vdW-DF2 that found a state over 0.1 eV lower (3% of a mean formation energy) in 6 of them, by at most 0.8 eV. The larger ones among them had had about 50 to 65 starts on PET-MAD, where later ones have 112."], "first_starts_that_became_something_else_on_PET-MAD": {"CH3CH(CH2)C(CHC)CHCHC(CH3)O*": 8, "CH3CH(CH2)C(CHCH)CHCC(CH3)O*": 6, "[CH3][CH]1[CH2][C]12[CH][C][C]([CH3])([O])[CH][CH]2*": 5, "cyclo[C(C(CH3)(O))CHC(CH(CH2)(CH3))CHCH]*": 4, "others": 23}, "formation_energy_eV": {"reaction": "10 CH4(g) + H2O(g) → cyclo[C(CH(CH2)(CH3))CHCC(CH3)(O)CHCH]* + 15 H2(g)", "rev-vdW-DF2": 7.06, "r²SCAN+rVV10": 7.91, "optB88-vdW": 7.18, "RPBE": 11.5, "range": "4.44 eV, 53% of their mean size (0.85 eV without RPBE)", "signs": "agree"}, "in_rev-vdW-DF2": {"bonded": "C to 1 Ru (×5); C to 2 Ru; O to 2 Ru", "bonds_to_the_slab_Å": {"C1–Ru(s)": [2.11], "C10–Ru(s)": [2.18], "C11–Ru(s)": [2.5], "C13–Ru(s)": [2.06, 2.13], "O19–Ru(s)": [2.04, 2.14], "C20–Ru(s)": [2.18], "C22–Ru(s)": [2.35]}, "own_bonds_Å": {"C1–C4": 1.53, "C4–C6": 1.54, "C4–C10": 1.52, "C10–C11": 1.44, "C11–C13": 1.45, "C13–C14": 1.53, "C14–C15": 1.53, "C14–O19": 1.45, "C14–C20": 1.52, "C10–C22": 1.47, "C20–C22": 1.43}, "bader_charge_e": -1.29, "bader_charges_e": {"C1": -0.21, "C4": 0.09, "C6": 0.02, "C10": -0.1, "C11": -0.12, "C13": -0.31, "C14": 0.49, "C15": 0.02, "O19": -0.97, "C20": -0.11, "C22": -0.15}, "work_function_eV": {"clean": 4.87, "with_it": 4.39}, "d_band_centre_of_the_bonded_atoms_when_clean_eV": -1.45, "largest_move_of_a_slab_atom_Å": 0.11, "wavenumbers_cm-1": "62 122 127 163 178 200 224 240 248 261 273 309 320 363 387 458 488 501 520 539 563 576 596 640 686 739 782 812 859 860 879 914 942 952 964 1008 1032 1048 1059 1082 1099 1141 1148 1191 1216 1263 1283 1310 1338 1344 1347 1375 1383 1422 1425 1437 1439 2830 2857 2867 2871 2910 2926 2927 2991 2998 3003 3005 3018", "poses_and_their_eV_above_it_on_the_structures_mesh": [["C to 1 Ru (×5); C to 2 Ru; O to 2 Ru", 0.0], ["C to 2 Ru (×2); H to 1 Ru; C to 1 Ru (×4); O to 2 Ru", 0.08], ["C to 1 Ru (×5); C to 2 Ru; O to 2 Ru", 0.25], ["C to 1 Ru (×4); C to 2 Ru (×2); O to 2 Ru", 0.51]], "structure_Å": "C1 0.00 0.00 2.03; H2 -0.71 0.67 2.56; H3 -0.15 -1.01 2.46; C4 1.44 0.48 2.25; H5 1.48 1.55 1.95; C6 1.86 0.39 3.73; H7 2.87 0.80 3.88; H8 1.86 -0.66 4.07; H9 1.16 0.96 4.36; C10 2.44 -0.25 1.36; C11 3.61 0.44 0.90; H12 3.59 1.54 0.98; C13 4.89 -0.20 0.65; C14 5.11 -1.54 1.36; C15 5.63 -1.32 2.78; H16 4.89 -0.75 3.37; H17 6.57 -0.76 2.76; H18 5.80 -2.29 3.28; O19 6.09 -2.34 0.66; C20 3.83 -2.36 1.35; H21 3.93 -3.34 1.84; C22 2.56 -1.70 1.42; H23 1.75 -2.26 1.94; Ru(s) -0.70 0.01 0.04; Ru(s) 1.82 -0.16 -0.73; Ru(s) 4.43 -0.28 -1.43; Ru(s) 6.48 0.82 -0.17; Ru(s) 5.72 -2.70 -1.41; Ru(s) 7.78 -1.56 -0.17; Ru(s) 3.10 -2.59 -0.69"}, "run_times": ["a search for a fragment's poses with the learned potential PET-MAD (123 atoms): 1,113 s on 16 vCPUs (AMD EPYC).", "relaxations with a learned potential, and not DFT (123 atoms): 32 s on one shared H100.", "rev-vdW-DF2 relaxation of a slab, 5 runs (100 to 123 atoms): 60 to 383 s each on 16 vCPUs (AMD EPYC, Intel Xeon).", "rev-vdW-DF2 single point on a slab, with a search for lower electronic states, 4 runs (100 to 123 atoms): 44 to 1,691 s each on 16 vCPUs (AMD EPYC, Intel Xeon).", "r²SCAN+rVV10 single point on a slab, with a search for lower electronic states, 2 runs (100 to 123 atoms): 226 to 451 s each on 16 vCPUs (AMD EPYC).", "optB88-vdW single point on a slab, with a search for lower electronic states, 2 runs (100 to 123 atoms): 54 to 94 s each on 16 vCPUs (AMD EPYC).", "RPBE single point on a slab, with a search for lower electronic states, 2 runs (100 to 123 atoms): 59 to 80 s each on 16 vCPUs (Intel Xeon).", "rev-vdW-DF2 force constants of an adsorbate by finite differences in the DFT code, 4 runs (123 atoms): 1,249 to 1,910 s each on 16 vCPUs (AMD EPYC)."]}